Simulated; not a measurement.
{"fragment": "SiH3", "formula": "SiH3", "covered_by": "Br*, 10 in the cell, or 7.4 a nm²", "face": "Mo₃Si(110)", "about": "Part of a network of reactions for the thermal atomic layer deposition of Mo3Si on itself. The slab was cut from the crystal at rev-vdW-DF2's lattice (a = 4.891 Å), and is 6.7 Å thick, with its lowest 44% of atoms held and Si outermost. In rev-vdW-DF2 it had the lowest surface energy of 15 endings of 5 low-index faces that aren't polar, each in its smallest cell, at chemical potentials midway between those of the film's equilibria with its two neighbouring solids. In rev-vdW-DF2's tests of this slab with Cl, CO and an adatom, a finer k-mesh than the energies' moved an energy of adsorption by up to 0.008 eV (0.5%), a wider cell (where the site was the same) by 0.005 eV (0.3%), and more held layers by 0.05 eV (3.1%), where the percentages are of those energies' mean size.", "method": "Plane-wave PAW DFT in our DFT code. rev-vdW-DF2 made the structures and vibrations, from starts that learned potentials proposed, and r²SCAN+rVV10, optB88-vdW and RPBE are single points on those structures. optB88-vdW is close kin to rev-vdW-DF2, so their agreement shows little. RPBE has no dispersion, so it binds large fragments too weakly, to the slab and to each other. A star marks what is adsorbed. Energies are electronic, with no zero-point energy unless they say so. PET-MAD ran with D3 dispersion. The slab is Mo48Si24, with its lowest 32 atoms held, in a cell of 1.35 nm² by 22.5 Å, with a dipole correction. Its k-mesh is 2×2 shifted for structures and 3×3 shifted for energies, which are extrapolated from a Gaussian smearing of 0.2 eV. Each energy had a search for lower electronic states. rev-vdW-DF2's also tested for a magnet, and the other methods have spin only where it found one. In a bond or a structure the slab's atoms are marked (s) and the layer's (l), and z is from the slab's highest atom under the layer alone. Atoms count as bonded within 1.22 times the sum of their covalent radii plus 0.1 Å, and hollows of different stacking aren't told apart. Wavenumbers are with the slab held still, so by the reduced mass the stretch of a bond to one of its atoms is too low, by up to about half where that atom is much the lighter. The layer is held still too, so the stretch of a heavy atom's bond to one of its light atoms can be several times too low. The layer's copies are spectators, and whatever the equation names is added to them. Every structure has that same count, which stay whole on the slab but are arranged anew, and its energy is taken against the layer alone, as its own search arranged it, which needn't be the lowest way. What is added can squeeze the spectators into the rest of a small cell, which can cost more than on a wide face at this coverage. Only a metal atom that is added, bare or in a complex, may bond to spectators, and not if one of its ligands is their like. Any other bond to one counts as another species, and so as another step. Whether such a layer would form, or last at a process's temperature, isn't tested here.", "the_layer_alone_in_rev-vdW-DF2": {"copies_by_their_bonds": {"Br to 1 Mo and 1 Si": 6, "Br to 1 Mo": 2, "Br to 1 Si": 2}}, "known_errors": ["Against 9 binding energies of H, O and small molecules on Ru, Rh and Ir, derived from measurements, the mean absolute error was 0.33 eV (29% of the mean size) in rev-vdW-DF2, 0.49 (43%) in r²SCAN+rVV10, 0.33 (29%) in optB88-vdW and 0.29 (25%) in RPBE. In rev-vdW-DF2, all of them were too strong. RPBE's error is mostly that of NH₃ and two alkanes, which it binds too weakly or not at all. In rev-vdW-DF2, 7 differences between them of over 0.2 eV (0.61 on average) were 25% off, and 100% had the right sign. So rev-vdW-DF2 missed our pass mark (0.2 eV and 25%, with differences under 50% off and 85% right in sign). Trends between faces are barely tested. No measured case had a halogen, a precursor or a large ligand, or was on Mo or a compound.", "That check is of clean faces. Among spectators only two values were checked, water's binding among O on Ru and CO's barrier to burning among O on Rh (with 0.44 of a layer, against the measured 0.5), and the mean absolute error was 0.18 eV (20% of the mean size) in rev-vdW-DF2, 0.33 (37%) in r²SCAN+rVV10, 0.18 (21%) in optB88-vdW and 0.27 (30%) in RPBE. These are too few for a pass.", "A lower arrangement may exist. A fragment that is no step's reactant has seldom had such a start.", "Of 161 random states and tops on covered faces, a search twice as long from another seed found one lower by over 0.1 eV for 29 (18%), by 1.12 eV at most, and only a higher one for 25. It found one for 1 of the 2 that had none.", "In 14 random cases with no spin in the narrower cells, VASP's r²SCAN+rVV10 gave the saddles' heights over their two ends within 0.008 eV of this program's on average (1.0% of their mean size), and 0.04 eV at worst."], "search": "The learned potential PET-MAD relaxed 64 starts, and then 32 changes to the lowest. Some were set aside, as it bonded to a spectator (19 starts); a spectator rose out of contact with the slab (11 starts). Another learned potential relaxed the lowest again. DFT relaxed 5 of the proposed structures.", "reaction": "SiH4(g) → SiH3* + 0.5 H2(g)", "its_energy_eV": {"covered": {"rev-vdW-DF2": 0.29, "r²SCAN+rVV10": 0.25, "optB88-vdW": 0.4, "RPBE": 1.19, "range": "0.94 eV, 177% of their mean size (0.15 eV without RPBE)", "signs": "agree"}, "clean": {"rev-vdW-DF2": -1.18, "r²SCAN+rVV10": -1.31, "optB88-vdW": -0.98, "RPBE": -0.67}}, "rise_from_the_clean_face_eV": {"rev-vdW-DF2": 1.47, "r²SCAN+rVV10": 1.57, "optB88-vdW": 1.38, "RPBE": 1.86, "range": "0.48 eV, 31% of their mean size (0.19 eV without RPBE)", "signs": "agree"}, "in_rev-vdW-DF2": {"bonded": "Si to 1 Mo and 1 Si; H to 1 Mo", "bonded_on_the_clean_face": "Si to 2 Mo and 2 Si; H to 1 Mo (×2)", "bonds_to_the_slab_Å": {"Si1–Si(s)": [2.31], "Si1–Mo(s)": [2.77], "H2–Mo(s)": [1.86]}, "own_bonds_Å": {"Si1–H2": 1.61, "Si1–H3": 1.48, "Si1–H4": 1.49}, "bader_charge_e": 0.03, "bader_charges_e": {"Si1": 1.84, "H2": -0.58, "H3": -0.62, "H4": -0.6}, "work_function_eV": {"the_layer_alone": 5.41, "with_it": 5.37}, "wavenumbers_cm-1": "142 169 307 398 464 575 697 878 1390 1488 2179 2209", "to_the_nearest_spectators_Å": ["H2–Br(l) 3.03", "H3–Br(l) 3.07", "Si1–Br(l) 3.53"], "structure_Å": "Si1 0.00 0.00 1.65; H2 0.51 -1.41 1.05; H3 1.22 0.75 2.02; H4 -0.72 -0.51 2.84; Mo(s) 0.45 -1.21 -0.80; Si(s) -1.23 0.83 -0.12; Br(l) 0.14 -4.36 1.63; Br(l) 4.19 1.44 1.61; Br(l) -2.65 -2.33 1.71"}, "doubts": ["Some of these results are doubtful; see the notes after them."], "notes_on_the_results": {"doubts": ["In rev-vdW-DF2 1 of 5 starts of SiH3* didn't stay as they were. The lowest of those bonded to a spectator, or changed or pushed off one, 0.59 eV below the given state, which may be short-lived."]}, "run_times": ["a search for a fragment's layers with the learned potential PET-MAD (92 atoms): 2,892 s on 16 vCPUs (AMD EPYC).", "anneals by molecular dynamics, and relaxations with a learned potential, and not DFT (82 atoms): 86 s on one shared H100.", "relaxations with a learned potential, and not DFT, 2 runs (82 to 86 atoms): 2 s each on one shared H100.", "rev-vdW-DF2 relaxation of a slab in our DFT code, 10 runs (82 to 86 atoms): 69 to 163 s each on 16 vCPUs (AMD EPYC, Intel Xeon).", "rev-vdW-DF2 single point on a slab in our DFT code, with a search for lower electronic states, 3 runs (82 to 86 atoms): 25 to 367 s each on 16 vCPUs (AMD EPYC).", "a search for a fragment's poses with the learned potential PET-MAD (76 atoms): 140 s on 16 vCPUs (AMD EPYC).", "a search for a fragment's poses among spectators with the learned potential PET-MAD (86 atoms): 256 s on 16 vCPUs (AMD EPYC).", "r²SCAN+rVV10 single point on a slab in our DFT code, with a search for lower electronic states, 2 runs (82 to 86 atoms): 164 to 207 s each on 16 vCPUs (AMD EPYC).", "optB88-vdW single point on a slab in our DFT code, with a search for lower electronic states, 2 runs (82 to 86 atoms): 49 to 69 s each on 16 vCPUs (AMD EPYC).", "RPBE single point on a slab in our DFT code, with a search for lower electronic states, 2 runs (82 to 86 atoms): 42 to 75 s each on 16 vCPUs (AMD EPYC, Intel Xeon).", "rev-vdW-DF2 force constants of an adsorbate by finite differences in our DFT code (86 atoms): 1,090 s on 16 vCPUs (Intel Xeon)."]}